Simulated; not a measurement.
{"formula": "YSc5N6", "space_group": "C2/m", "property": "point defect", "of": {"defect": "Cr on Sc's site", "site": ["Sc", "4h", 0, 0.1689, 0.5]}, "method": {"name": "r²SCAN supercell at one k-point, searched from several starting structures in PBEsol, relaxed in VASP, given its energies by single points in our DFT code, corrected for its size, and set against HSE06's band edges", "program": "VASP 6.6.1 for the supercells' structures, with our DFT code for their energies, our DFT code for the band edges and the permittivity, and pydefect 0.10.1 for the correction", "known_error": "Twenty-nine levels of Ti to Cu, nearly all in tetrahedral semiconductors, were 0.2 eV from measured ones on average, but both in gaps of over 3.5 eV were 0.8 too high; formation energies were 0.5 eV off for Schottky and Frenkel pairs, nearly all in halides, and a like calculation of neutral oxygen vacancies was 0.8 eV off. All those tests but the oxygen vacancies' had VASP's energies for the supercells, and not our DFT code's. The cells weren't relaxed again in our DFT code, which would usually change the energies only slightly. A capture's relaxation and emission peak are more sensitive to that."}, "notes": ["N₂ is taken as no richer than at 1000 K and 1 bar, and all else is at 0 K."], "caution": "Some of these results are doubtful; see the notes after them.", "values": {"host_band_gap_eV": 0.95, "stable_charges": [3, 2, 1, 0], "transition_levels": [{"charges": "+3/+2", "above_valence_band_eV": 0.08, "below_conduction_band_eV": 0.88}, {"charges": "+2/+1", "above_valence_band_eV": 0.14, "below_conduction_band_eV": 0.82}, {"charges": "+1/0", "above_valence_band_eV": 0.16, "below_conduction_band_eV": 0.79}], "formation_energy_with_fermi_level_at_valence_band_top_eV": {"+3": 0.01, "+2": 0.08, "+1": 0.22, "0": 0.38}, "formation_energy_with_fermi_level_in_mid_gap_eV": 0.38, "growth_for_these_energies": {"favours_the_defect": "most", "chemical_potentials_from_elements_at_0_K_eV": {"Cr": 0.0, "Sc": -2.56}, "in_equilibrium_with": ["the phases into which the crystal would decompose, in its place", "solid ScN from the Materials Project", "solid ScCrN₂ from our own calculations"]}, "unpaired_electrons": {"+3": 0, "+2": 1, "+1": 2, "0": 3}, "capture_of_a_carrier": {"charge_before": 1, "captures": "electron", "zero_phonon_line_eV": 0.79, "relaxation_energy_eV": 0.53, "mean_phonon_energy_meV": 58, "huang_rhys_factor": 9.1, "classical_barrier_to_nonradiative_capture_eV": 0.03, "emission_peak_if_radiative_eV": null, "emission_width_at_300_K_eV": null}}, "structure": {"cell": {"a": 5.6, "b": 9.701, "c": 5.595, "beta": 109.46}, "sites": [["Y", "2a", 0, 0, 0], ["Sc", "2d", 0, 0.5, 0.5], ["Sc", "4g", 0, 0.3337, 0], ["Sc", "4h", 0, 0.1689, 0.5], ["N", "4i", 0.2582, 0, 0.7446], ["N", "8j", 0.2434, 0.3284, 0.7453]], "relaxed_in": "r²SCAN", "starting_structure": "a calculated one from the Alexandria database"}, "ground_state": {"method": "r²SCAN", "program": "our DFT code", "energy_above_hull_meV_per_atom": 39, "magnetic_order": "none"}, "notes_on_the_results": {"notes": ["Charges from +3 to −1 were calculated, in a supercell of 72 atoms whose images lie 9.7 Å apart. There, at one mean-value k-point, away from Γ, VASP relaxed 31 defect structures with PBEsol, and then, with r²SCAN, the best at each charge that the defect held. A relaxation stops, often at its first step in the second functional, once it is predicted to gain under 4 meV more in the first or 8 meV in the second, and that gain is counted. One that runs out of steps may have up to 50 meV left. The size correction (after Kumagai and Oba) uses a static permittivity of 61 to 68 by axis. Of three sites it is on the one that is lowest at a charge of +3, by 0.06 and 0.17 eV in PBEsol. Its other charges were started only there, and on another site its levels may differ.", "Aligned by the mean electrostatic potential, HSE06's valence-band top lies 0.40 eV below r²SCAN's, and its conduction-band bottom 0.18 eV above r²SCAN's, whose gap is 0.37 eV with the supercell's settings. Unless it is said below, a deep level stays put while those edges move, so its depth changes by that edge's shift.", "The formation energies and levels are from single points in our DFT code with r²SCAN, at the same k-point, on the structures that VASP relaxed: the perfect cell's and the defect's at charges of +3, +2, +1, 0 and −1. The elements' energies are our DFT code's too, as the chemical potentials are. The structures, the spins, the orbitals that decide which states count and the relaxation that follows a capture are VASP's. So are r²SCAN's own gap and band edges above.", "At a charge of +3, it has 4 N at 1.76 to 2.19 Å, where Sc had 6 N at 2.21 to 2.31 Å (of which 2 N are now 2.67 Å away), and lies 0.4 Å off the site. At a charge of +2, with one unpaired electron and 74% of the atoms' spin on one Cr, it has 5 N at 1.74 to 2.36 Å, where Sc had 6 N at 2.21 to 2.31 Å (of which 1 N is now 2.65 Å away), and lies 0.3 Å off the site. At a charge of +1, with two unpaired electrons and 84% of the atoms' spin on one Cr, it has 6 N at 1.92 to 2.49 Å, where Sc had 6 N at 2.21 to 2.31 Å. At a charge of 0, with three unpaired electrons and 92% of the atoms' spin on one Cr, it has 6 N at 2.14 to 2.30 Å, where Sc had 6 N at 2.21 to 2.31 Å.", "These energies put the crystal 39 meV per atom above its competing phases of other formulas, so it is taken as level with them, which narrows the chemical potentials' range or fixes them.", "At a charge of +1 the defect can capture an electron from the conduction-band bottom, which frees 0.79 eV. The atoms then move, and give 0.53 eV to phonons, so the emission peaks at 0.26 eV. Of that relaxation, 0.16 eV is the correction for the cell's size, mostly for the ions' polarisation beyond it. The motion and its forces are only those within the cell. By the forces that set off that motion, the phonons' mean energy is 58 meV, and so the Huang–Rhys factor is 9.1. That makes the band 0.41 eV wide at half its height in the cold, and 0.46 eV at 300 K. The two states' parabolas cross 0.03 eV up, which is the classical barrier to capture without light. Any error in HSE06's gap passes into these energies. Stiff modes rule the phonons' mean energy, so the Huang–Rhys factor is a lower bound. This isn't the light of a transition within Cr's own d or f shells, which wasn't calculated. By these energies so much of what the capture frees goes to phonons that it would hardly give light, so its peak and width are only for information. In our tests in GaN, this method's emission peaks were 0.15 to 0.9 eV too low.", "Where Cr has a partly filled d or f shell, its levels are less sure, since r²SCAN misplaces such a shell. That near the valence-band top, and at so high a charge, (+3/+2) and (+2/+1) may not lie in the gap at all, given the error of the correction for the cell's size.", "These numbers aren't settled, and are only for information. With the Fermi level at the valence-band top, the formation energy came out at 3.28 eV at a charge of −1.", "The level (+3/+2) lies inside r²SCAN's own valence band, and would leave the gap if it moved with that edge to HSE06's. The level (+2/+1) lies inside r²SCAN's own valence band, and would leave the gap if it moved with that edge to HSE06's. The level (+1/0) lies inside r²SCAN's own valence band, and would leave the gap if it moved with that edge to HSE06's. The charges +2 and +1 are stable by 0.03 eV at most, which is within this method's error, so they may not all be stable. Only the nearest neighbours are listed, so longer bonds may be left out.", "The remaining notes are on the crystal's structure and ground state.", "In r²SCAN, a gap as narrow as this crystal's is often half the real one, or less."]}, "run_times": {"this_property": ["Our DFT code, r²SCAN single point (12 atoms, 4×4×4 k-mesh): 7 s on 4 vCPUs (Intel Xeon 6975P-C).", "Our DFT code, HSE06 single point with band energies (12 atoms, 5×5×5 k-mesh, bands at 2 k-points): 1.9 min on 16 vCPUs (Intel Xeon).", "Our DFT code, r²SCAN single point with band energies (12 atoms, 135 k-points, bands at 4 k-points): 12 s on 4 vCPUs (Intel Xeon 6975P-C).", "Our DFT code, r²SCAN DFPT Γ-point phonons, permittivity and Born charges with their ground state (12 atoms, 180 k-points, 8×8×8 k-mesh for the density and further k-points of its own for the field's response): 1.9 min on 16 vCPUs (AMD EPYC).", "pydefect, finite-size charge corrections, 33 runs: 2 to 4 s each on 4 vCPUs, summing to 82 s.", "Our DFT code, r²SCAN single point, 6 runs (72 atoms, 1 k-point): from 20 s to 1.7 min (spin-polarised, charged cell) on 4 vCPUs (Intel Xeon), summing to 5.2 min.", "Its runs, timed or not, include those on the perfect crystal, and any on an element, but not those behind its hull of competing phases."]}}